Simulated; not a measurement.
{"formula": "CuVS2", "space_group": "P6_3/mmc", "property": "band gap", "method": {"name": "HSE06, without phonons or spin–orbit coupling", "program": "dft", "known_error": "In our tests on 44 magnetic insulators of 3d metals, HSE06 missed the measured gap, mostly an edge of absorption, by 0.7 eV on average, and was usually too wide."}, "notes": ["Whether the gap is direct is judged in the zone of the magnetic cell, which is twice as large as the crystal's primitive cell and folds its bands.", "HSE06 can open a false gap in a magnetic chalcogenide, pnictide or intermetallic compound of V, Cr, Fe, Co or Ni that is really a metal, or make a real gap far too wide: in one of our tests three times the measured one.", "The remaining notes are on the crystal's structure and ground state.", "r²SCAN can choose the wrong magnetic order, or give one to a crystal that really has none."], "caution": "The crystal's structure or ground state is in some doubt; see the notes after the results.", "values": {"band_gap_eV": 0.61, "gap_type": "direct", "least_direct_gap_eV": 0.61}, "structure": {"cell": {"a": 3.255, "c": 14.317}, "sites": [["Cu", "2a", 0, 0, 0], ["V", "2c", "1/3", "2/3", 0.25], ["S", "4e", 0, 0, 0.1497]], "relaxed_in": "r²SCAN", "starting_structure": "a calculated one from the Alexandria database"}, "ground_state": {"method": "r²SCAN", "program": "dft", "energy_above_hull_meV_per_atom": 134, "band_gap_eV": 0.25, "magnetic_order": "antiferromagnetic"}, "notes_on_the_results": {"notes": ["The remaining notes are on the crystal's structure and ground state.", "In its magnetic order, a distortion strains the crystal by up to 0.5% and shifts atoms by up to 0.06 Å, which is averaged out in the structure that is given.", "Calculated moments can open a gap as narrow as this crystal's in one that is really a metal, as r²SCAN's do in TaSe₂, though a real gap may also be wider."]}, "run_times": {"this_property": ["HSE06 single point with band energies, 3 runs (16 atoms, 30 k-points, spin-polarised): from 32 s to 48 s (both of those: bands at 10 k-points) on 16 vCPUs (AMD EPYC), summing to 2.0 min.", "PBEsol+U single point, 3 runs (16 atoms, 15 k-points, spin-polarised): 17 to 23 s each on 4 vCPUs (AMD EPYC), summing to 62 s.", "PBEsol+U search for the lowest filling of the orbitals (16 atoms, 15 k-points, spin-polarised, light settings): 90 s on 4 vCPUs (AMD EPYC).", "PBEsol+U single point (16 atoms, 15 k-points, spin-polarised): 10 s on 4 vCPUs (AMD EPYC).", "Together these used 42 vCPU-minutes."]}}